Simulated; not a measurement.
{"formula": "VAu5", "space_group": "Cmmm", "property": "surface energy and work function", "of": {"face": "(1 1 0)", "termination": "half a plane of Au, with Au at 0.64 Å and Au at 1.34 Å beneath it as cut"}, "method": {"name": "r²SCAN on a slab", "program": "dft", "known_error": "In our r²SCAN tests on four faces of Fe and Ni, work functions were 0.25 to 1.0 eV too low, and Fe's mean surface energy matched measurement; other magnets' are untested."}, "notes": ["The slab was started in the crystal's magnetic order, and no other was tried at the face.", "The surface stress is rough: in our test on one face of a metal, it went from 0.8 to 1.9 N/m with the mesh and the thickness.", "The moments are sizes, for each element's outermost atoms, however deep those lie. Each is within a sphere whose radius is about 0.4 of its atom's shortest bond, so a change in that bond at the face changes the value by that alone.", "The cut leaves half of one plane on each side, and a face that ends in a whole plane can have very different values.", "The cut breaks 38.2 Au–Au (2.84 to 3.00 Å) and 15.3 V–Au (2.89 to 2.90 Å) bonds per nm², for the two new faces together.", "The slab is bare and stoichiometric. A learned potential (PET-OMat) chose its cut and starting positions, from which r²SCAN relaxed it. A reconstruction may have been missed, and no other thickness was tried.", "The values leave out spin–orbit coupling.", "The remaining notes are on the crystal's structure and ground state.", "r²SCAN can give a metal moments that are too large, or that the real one lacks, and can choose the wrong order."], "values": {"surface_energy_J_per_m2": 1.23, "work_function_eV": 4.93, "tensile_surface_stress_averaged_over_directions_N_per_m": 1.4, "outer_atoms_move_out_from_slab_middle_A": {"Au": -0.2}, "moment_within_spheres_of_topmost_atoms_μB": {"V": 2.5}, "their_moment_within_spheres_in_the_crystal_μB": {"V": 2.54}}, "structure": {"cell": {"a": 4.17, "b": 12.298, "c": 4.03}, "sites": [["V", "2a", 0, 0, 0], ["Au", "2c", 0.5, 0, 0.5], ["Au", "4i", 0, 0.337, 0], ["Au", "4j", 0, 0.1628, 0.5]], "relaxed_in": "r²SCAN", "starting_structure": "a calculated one from the Alexandria database", "slab": {"atoms": 72, "thickness_A": 11.9, "surface_cell": {"a": 8.06, "b": 12.98, "gamma": 90.0}}}, "ground_state": {"method": "r²SCAN", "program": "dft", "energy_above_hull_meV_per_atom": 39, "magnetic_order": "antiferromagnetic"}, "notes_on_the_results": {"notes": ["Another cut of this face gives 1.17 J/m², as the mean of its two sides.", "Another cut of this face gives 1.16 J/m², as the mean of its two sides."]}, "run_times": {"this_property": ["The learned potential PET-OMat, first guess at the structure, which DFT may not use (12 atoms): 7 s on 4 vCPUs (AMD EPYC).", "The learned potential PET-OMat, screening and relaxations of candidate slabs, 3 runs (at most 96 atoms): from 34 s (1 face) to 3.5 min (13 faces) on 16 vCPUs (AMD EPYC), summing to 5.2 min.", "r²SCAN relaxation in a fixed cell, 6 runs (spin-polarised, cell with vacuum): from 1.9 min (24 atoms, 49 k-points, 4 steps) to 8.5 min (72 atoms, 15 k-points, 5 steps) on 16 vCPUs, summing to 25 min.", "r²SCAN single point, 10 runs (spin-polarised): from 57 s (12 atoms, 1,100 k-points) to 9.2 min (36 atoms, 63 k-points, cell with vacuum) on 16 vCPUs, summing to 40 min.", "Together these used 19 vCPU-hours.", "These runs were for 6 cuts of its faces together."]}}